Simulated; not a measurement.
{"formula": "Ca2TaMoO6", "space_group": "P2_1/c", "property": "orbital make-up of the electronic states", "method": {"name": "r²SCAN+U (U = 2.7 eV on Mo), with Löwdin's projections of the states", "program": "our DFT code", "known_error": "In our tests on eleven compounds of Cr to Ni, VASP's U, which acts on other orbitals than our DFT code's, gave the d states 1 to 9 points more of the valence edge, in one made the lowest empty state another band's, and moved the d states' centre up by up to 0.4 eV and the anion's p down by up to 0.6 in the five where those were compared, while another choice of orbitals often changes a share by 10 to 60% of itself."}, "notes": ["Our DFT code projects the states on free atoms' orbitals, made orthogonal by Löwdin's method, and our own script averages over energy, so counts and shares are approximate.", "A shell's centre is the mean energy of the middle 80% of its filled states, over all its element's atoms, and its marks are the means around their 10% and 90% points. Its count includes its share of the bonds, so a formally empty shell has one too.", "What a shell has below the lowest energy that is counted, as in the 2s bands of N, O and F, is left out, so its count can be short.", "Energies are from the valence-band top, and states are counted down to −12 eV. A shell may have gaps between its marks, so its centre is a mean and needn't be a level. Weight in a distant band can pull a mark far out, and the centre too.", "The U lowers the filled states of the shell that it acts on and raises the empty ones, so these figures depend on its size.", "The shares of the highest filled and the lowest empty state are means over any states that are degenerate with them. Those within 0.3 eV can differ, since a flatter band nearby can outweigh that state.", "The rest of the states lies in shells that aren't named, such as most elements' outer s, or in no orbital, as between the atoms. Most metals' empty p shells aren't projected on, so their neighbours' counts and shares take in part of that weight.", "The empty d shell of Ca is projected on for the shares, and not for the counts.", "The d shell of Ca is wide enough to take in part of the neighbours' states, so its weight in the filled states can be too high.", "These states are calculated without spin–orbit coupling, which would split Ta 5d.", "The remaining notes are on the crystal's structure and ground state.", "The gap in r²SCAN+U may be too narrow, but a U on Mo or W can also open a gap in a crystal that is really a metal.", "r²SCAN+U can choose the wrong magnetic order, or give one to a crystal that really has none."], "caution": "The crystal's structure or ground state is in some doubt; see the notes after the results.", "values": {"filled_shells": {"Mo 4d": {"electrons_per_atom": 4.1, "centre_eV": -2.95, "lower_mark_eV": -6.0, "upper_mark_eV": -0.3}, "Ta 5d": {"electrons_per_atom": 2.4, "centre_eV": -5.22, "lower_mark_eV": -6.2, "upper_mark_eV": -3.2}, "O 2p": {"electrons_per_atom": 5.1, "centre_eV": -3.79, "lower_mark_eV": -5.9, "upper_mark_eV": -2.2}}, "shares_within_0.3_eV_of_the_valence_band_top_percent": {"Mo 4d": 55, "O 2p": 40, "Ta 5d": 2, "Ca 3d": 2, "the rest": 2}, "shares_within_0.3_eV_of_the_conduction_band_bottom_percent": {"Ta 5d": 52, "Mo 4d": 32, "O 2p": 8, "Ca 3d": 5, "the rest": 3}, "shares_of_the_highest_filled_state_percent": {"Mo 4d": 51, "O 2p": 45, "Ta 5d": 1, "Ca 3d": 1, "the rest": 2}, "shares_of_the_lowest_empty_state_percent": {"Ta 5d": 53, "Mo 4d": 36, "O 2p": 5, "Ca 3d": 5, "the rest": 2}}, "structure": {"cell": {"a": 5.488, "b": 5.68, "c": 9.567, "beta": 124.73}, "sites": [["Ca", "4e", 0.2342, 0.0529, 0.7476], ["Mo", "2a", 0, 0, 0], ["Ta", "2d", 0.5, 0, 0.5], ["O", "4e", 0.1592, 0.1931, 0.4517], ["O", "4e", 0.2532, 0.7122, 0.4434], ["O", "4e", 0.3595, 0.0376, 0.2585]], "relaxed_in": "r²SCAN+U (U = 2.7 eV on Mo)", "starting_structure": "a guess, made by putting other elements into a known structure and scaling its cell"}, "ground_state": {"method": "r²SCAN+U", "program": "our DFT code", "energy_above_hull_meV_per_atom": 0, "magnetic_order": "antiferromagnetic"}, "notes_on_the_results": {"notes": ["The remaining notes are on the crystal's structure and ground state.", "In rougher runs, whose k-points may differ, another magnetic order lies only 0.2 meV per Mo below the one that is given, and has a gap in r²SCAN+U that is about 0.3 eV wider."]}, "run_times": {"this_property": ["Our DFT code, r²SCAN+U single point with density of states, 2 runs (20 atoms, 100 k-points, 700-point k-mesh for the density of states, spin-polarised): 1.9 to 2.6 min each on 16 vCPUs (AMD EPYC).", "Of these, the runs added for the analysis of the shells (methods run: r²SCAN+U) used 31 vCPU-minutes.", "Of these, the runs added for the analysis of the band edges (methods run: r²SCAN+U) used 42 vCPU-minutes.", "A calculation may also rest on runs that weren't added for it."]}}